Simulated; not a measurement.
{"formula": "Na3Np2VN6", "space_group": "C2/m", "property": "electric field gradients and quadrupole couplings", "method": {"name": "r²SCAN", "program": "dft", "known_error": "In our tests on 74 crystals, none a known magnet or with a U, 83 quadrupole couplings lay typically 10% from the measured ones, but small ones can be far off, and in four salts with nearly degenerate d orbitals Fe's Mössbauer splittings were mostly 1.6 to 3 times too large."}, "notes": ["The gradients are for atoms at rest. Vzz is the tensor's principal value of largest size. A coupling is the size of eQVzz/h, for the isotope's tabulated quadrupole moment Q (Stone, IAEA, INDC(NDS)-0833, 2021). A site's number counts its element's sites in the structure's order.", "Spin–orbit coupling is left out, which can move the gradients at and beside Np. In our tests it moved some heavy elements' by next to nothing, and Bi's in Bi₂Se₃ by over half.", "The gradients are those of the magnetic state, whose order, uneven filling of the orbitals or slight distortion can give a site a gradient or an asymmetry that the structure's symmetry forbids. Where it makes a site's atoms differ, the largest is given. An NQR line leaves out the hyperfine field of that order, which would split it.", "The remaining notes are on the crystal's structure and ground state.", "A partly filled 5f shell has several states in r²SCAN, and a calculation can end in one that is up to 0.1 eV per atom above the lowest, with another gap and another ranking of the magnetic orders. In our tests, r²SCAN's volumes for metals with moments on uranium, plutonium or americium ran from 6% too small to 15% too large.", "The ground state's moments on neptunium are the spins alone, without the orbital moments that spin–orbit coupling brings. The real moments on neptunium, and their order, may be quite different, and in many such metals they vanish.", "r²SCAN puts the filled 5f levels of neptunium too high and the empty ones too low, so the real gap may be much wider than r²SCAN's.", "The ground state's two gaps alone don't show whether spin–orbit coupling has inverted the bands.", "r²SCAN can choose the wrong magnetic order, or give one to a crystal that really has none."], "caution": "The crystal's structure or ground state is in some doubt; see the notes after the results.", "values": {"sites": {"Na1": {"Vzz_1e21_V_per_m2": -0.86, "asymmetry": 0.08, "Vzz_axis": "at 45° to its shortest bond (to N)", "isotope": "23Na", "quadrupole_coupling_size_MHz": 2.15, "highest_NQR_line_MHz": 1.08}, "Na2": {"Vzz_1e21_V_per_m2": -0.89, "asymmetry": 0.16, "Vzz_axis": "at 49° to its shortest bond (to N)", "isotope": "23Na", "quadrupole_coupling_size_MHz": 2.23, "highest_NQR_line_MHz": 1.12}, "Np": {"Vzz_1e21_V_per_m2": null}, "V": {"Vzz_1e21_V_per_m2": 4.42, "asymmetry": 0.07, "isotope": "51V", "quadrupole_coupling_size_MHz": 5.56, "highest_NQR_line_MHz": 1.19}, "N1": {"Vzz_1e21_V_per_m2": -1.05, "asymmetry": 0.44, "isotope": "14N", "quadrupole_coupling_size_MHz": 0.519, "highest_NQR_line_MHz": 0.446}, "N2": {"Vzz_1e21_V_per_m2": -1.12, "asymmetry": 0.46, "isotope": "14N", "quadrupole_coupling_size_MHz": 0.552, "highest_NQR_line_MHz": 0.478}}}, "structure": {"cell": {"a": 5.699, "b": 9.882, "c": 5.912, "beta": 108.52}, "sites": [["Na", "2a", 0, 0, 0], ["Na", "4g", 0, 0.3406, 0], ["Np", "4h", 0, 0.1668, 0.5], ["V", "2d", 0, 0.5, 0.5], ["N", "4i", 0.2339, 0, 0.6873], ["N", "8j", 0.226, 0.3361, 0.6874]], "relaxed_in": "r²SCAN", "starting_structure": "a calculated one from the Alexandria database"}, "ground_state": {"method": "r²SCAN", "program": "dft", "energy_above_hull_meV_per_atom": 95, "magnetic_order": "ferromagnetic", "kind_of_order_is_decided_in_this_method": false}, "notes_on_the_results": {"notes": ["In 10²¹ V/m², Vzz comes out as +64.0 (asymmetry 0.01) at Np. That isn't given as a value, since the f shell may be partly filled, and this calculation can't be relied on for which of its orbitals are filled.", "The remaining notes are on the crystal's structure and ground state.", "The magnetic order is undecided, since the lowest states are too close to rank with confidence.", "The gap depends on the order: in r²SCAN and on the same k-points, another state, with opposed spins and no net moment, has a gap of 0.44 eV."]}, "run_times": {"this_property": ["r²SCAN single point with electric field gradients, 2 runs (12 atoms, spin-polarised): 54 s (576 k-points) and 3.3 min (11×11×11 k-mesh) on 16 vCPUs (Intel Xeon)."]}}